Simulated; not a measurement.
{"formula": "Ta2Rh2InSb", "space_group": "I-42d", "property": "elastic stiffness", "method": {"name": "r²SCAN, from the stresses under strains of about 1% with the atoms relaxed, at 0 K", "program": "dft", "known_error": "In our tests of r²SCAN on semiconductors and insulators without moments, the bulk modulus was typically 6% from the measured one (167 crystals), and the shear modulus 4%, mostly too high (57)."}, "notes": ["The constants are the independent ones, in Voigt's notation, with x along a and y in the plane of a and b.", "The first three moduli are a polycrystal's, as Hill's means of Reuss's and Voigt's bounds, and they give the sound speeds and the Debye temperature. The hydrostatic bulk modulus is a single crystal's, in the limit of zero pressure. The minimum conductivity is Cahill's estimate of what vibrations alone would carry in the same solid fully disordered, at high temperature, and isn't the crystal's.", "An elastically stable crystal can still have unstable vibrations.", "The values leave out spin–orbit coupling.", "The remaining notes are on the crystal's structure and ground state.", "In an intermetallic compound, boride, carbide or silicide of a transition metal, the gap in r²SCAN can be too wide as well as too narrow."], "values": {"bulk_modulus_GPa": 178, "shear_modulus_GPa": 72.7, "young_modulus_GPa": 192, "poisson_ratio": 0.32, "elastically_stable": true, "elastic_constants_GPa": {"C11": 267, "C12": 133, "C13": 134, "C33": 265, "C44": 77.1, "C66": 77.8}, "density_g_per_cm3": 11.5, "hydrostatic_bulk_modulus_GPa": 178, "bulk_modulus_bounds_GPa": [178, 178], "shear_modulus_bounds_GPa": [72.5, 72.9], "universal_anisotropy_index": 0.03, "bulk_over_shear_modulus": 2.44, "young_moduli_along_x_y_z_GPa": [178, 178, 175], "linear_compressibilities_along_x_y_z_per_TPa": [1.87, 1.87, 1.89], "longitudinal_sound_speed_km_per_s": 4.89, "transverse_sound_speed_km_per_s": 2.52, "mean_sound_speed_km_per_s": 2.82, "debye_temperature_K": 312, "minimum_lattice_thermal_conductivity_W_per_m_K": 0.76}, "structure": {"cell": {"a": 6.15, "c": 12.325}, "sites": [["Ta", "8c", 0, 0, 0.2463], ["Rh", "8d", 0.2592, 0.25, 0.125], ["In", "4a", 0, 0, 0], ["Sb", "4b", 0, 0, 0.5]], "relaxed_in": "r²SCAN", "starting_structure": "a calculated one from the Open Quantum Materials Database"}, "ground_state": {"method": "r²SCAN", "program": "dft", "energy_above_hull_meV_per_atom": 19, "magnetic_order": "none"}, "run_times": {"this_property": ["r²SCAN relaxation in a fixed cell for the elastic constants, 4 runs (12 atoms, 245 k-points, 4 steps): 22 to 38 s each on 16 vCPUs (AMD EPYC), summing to 2.0 min."]}}